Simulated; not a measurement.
{"step": "HCOOH* → HCO* + OH*", "covered_by": "F*, 10 in the cell, or 9.9 a nm²", "face": "Rh(111)", "about": "Part of a network of reactions for the thermal atomic layer deposition of Rh on itself. The slab was cut from the crystal at rev-vdW-DF2's lattice (a = 3.811 Å), and is 6.6 Å thick, with its lowest 50% of atoms held. In rev-vdW-DF2's tests of this slab with Cl, CO and an adatom, a finer k-mesh than the energies' moved an energy of adsorption by up to 0.01 eV (0.6%), a wider cell (where the site was the same) by 0.04 eV (2.1%), and more held layers by 0.06 eV (3.0%), where the percentages are of those energies' mean size. The clean slab has no moment in rev-vdW-DF2, but r²SCAN+rVV10 has a magnetic state that is 3 meV an atom lower, which isn't used.", "method": "Plane-wave PAW DFT in our DFT code. rev-vdW-DF2 made the structures and vibrations, from starts that learned potentials proposed, and r²SCAN+rVV10, optB88-vdW and RPBE are single points on those structures. optB88-vdW is close kin to rev-vdW-DF2, so their agreement shows little. RPBE has no dispersion, so it binds large fragments too weakly, to the slab and to each other. A star marks what is adsorbed. Energies are electronic, with no zero-point energy unless they say so. PET-MAD ran with D3 dispersion. The slab is Rh64, with its lowest 32 atoms held, in a cell of 1.01 nm² by 25 Å, with a dipole correction. Its k-mesh is 2×2 shifted for structures and 3×3 shifted for energies, which are extrapolated from a Gaussian smearing of 0.2 eV. Each energy had a search for lower electronic states. rev-vdW-DF2's also tested for a magnet, and the other methods have spin only where it found one. In a bond or a structure the slab's atoms are marked (s) and the layer's (l), and z is from the slab's highest atom under the layer alone. Atoms count as bonded within 1.22 times the sum of their covalent radii plus 0.1 Å, and hollows of different stacking aren't told apart. Wavenumbers are with the slab held still, so by the reduced mass the stretch of a bond to one of its atoms is too low, by up to about half where that atom is much the lighter. The layer is held still too, so the stretch of a heavy atom's bond to one of its light atoms can be several times too low. The layer's copies are spectators, and whatever the equation names is added to them. Every structure has that same count, which stay whole on the slab but are arranged anew, and its energy is taken against the layer alone, as its own search arranged it, which needn't be the lowest way. What is added can squeeze the spectators into the rest of a small cell, which can cost more than on a wide face at this coverage. Only a metal atom that is added, bare or in a complex, may bond to spectators, and not if one of its ligands is their like. Any other bond to one counts as another species, and so as another step. Whether such a layer would form, or last at a process's temperature, isn't tested here. Each reactant and product is at its lowest found, in a cell of its own with the whole layer.", "the_layer_alone_in_rev-vdW-DF2": {"copies_by_their_bonds": {"F to 2 Rh": 4, "F to 1 Rh": 3, "F to 3 Rh": 3}}, "search": "The learned potential PET-MAD began 18 scans and 40 guesses with the bonds half made, tried tops in 80 further arrangements of the spectators, and refined the lowest. DFT tried 3 of its lowest paths, and a lower one may exist. Moves between sites, of the spectators too, are taken to be faster than the step.", "known_errors": ["Against 15 barriers of small molecules on Ru, Rh, Ir and NiAl, derived from measurements (three are those of functionals that match molecular beams, one of them RPBE), the mean absolute error was 0.41 eV (46% of the mean size) in rev-vdW-DF2, 0.50 (55%) in r²SCAN+rVV10, 0.35 (39%) in optB88-vdW and 0.16 (18%) in RPBE. On average rev-vdW-DF2 put the 7 from the gas 0.56 eV (77%) too low, the 5 splittings on the surface 0.29 eV (31%) too low and the 3 recombinations 0.28 eV (22%) too high. In rev-vdW-DF2, 29 differences between them of over 0.2 eV (0.87 on average) were 58% off, and 86% had the right sign. So rev-vdW-DF2 missed our pass mark (0.2 eV and 25%, with differences under 50% off and 85% right in sign). RPBE met it. Trends between faces are barely tested. No measured case had a halogen, a precursor or a large ligand, or was on Mo or a silicide.", "That check is of clean faces. Among spectators only two values were checked, water's binding among O on Ru and CO's barrier to burning among O on Rh (with 0.44 of a layer, against the measured 0.5), and the mean absolute error was 0.18 eV (20% of the mean size) in rev-vdW-DF2, 0.33 (37%) in r²SCAN+rVV10, 0.18 (21%) in optB88-vdW and 0.27 (30%) in RPBE. These are too few for a pass.", "A lower arrangement may exist. A fragment that is no step's reactant has seldom had such a start.", "Of 161 random states and tops on covered faces, a search twice as long from another seed found one lower by over 0.1 eV for 29 (18%), by 1.12 eV at most, and only a higher one for 25. It found one for 1 of the 2 that had none.", "In 14 random cases with no spin in the narrower cells, VASP's r²SCAN+rVV10 gave the saddles' heights over their two ends within 0.008 eV of this program's on average (1.0% of their mean size), and 0.04 eV at worst."], "outcome": "The top is a saddle that was converged on DFT's forces, with a negative curvature along its mode. DFT relaxations from its two sides gave the structures before and after it. Those could stop at 0.05 eV/Å, so either may be a shelf and no true minimum.", "top_above_the_reactants_eV": {"covered": {"rev-vdW-DF2": 1.97, "r²SCAN+rVV10": 1.93, "optB88-vdW": 1.97, "RPBE": 2.38, "range": "0.45 eV, 22% of their mean size (0.04 eV without RPBE)"}}, "top_above_the_free_molecule_eV": {"covered": {"r²SCAN+rVV10": 0.26, "optB88-vdW": 0.46, "RPBE": 1.81, "signs": "agree"}, "clean": {"rev-vdW-DF2": -0.22, "r²SCAN+rVV10": -0.48, "optB88-vdW": -0.27, "RPBE": 0.71}}, "top_above_the_products_eV": {"covered": {"r²SCAN+rVV10": 0.98, "optB88-vdW": 0.84, "RPBE": 0.78}, "clean": {"rev-vdW-DF2": 0.56, "r²SCAN+rVV10": 0.67, "optB88-vdW": 0.5, "RPBE": 0.4}}, "reaction_energy_eV": {"covered": {"rev-vdW-DF2": 1.11, "r²SCAN+rVV10": 0.95, "optB88-vdW": 1.13, "RPBE": 1.6, "range": "0.65 eV, 54% of their mean size (0.18 eV without RPBE)", "signs": "agree"}}, "rise_of_the_top_from_the_clean_face_eV": {"optB88-vdW": 0.73, "RPBE": 1.1, "signs": "agree"}, "rates": {"about": "By transition-state theory, at kT/h over the highest in free energy of the top and the two sides, with no tunnelling, diffusion or count of equivalent paths. Where two fragments meet, a constant is per site, and is to be multiplied by both coverages. The adsorbate's atoms vibrate harmonically on a rigid slab, with imaginary modes and those under 50 cm⁻¹ raised to that, which understates the entropy of what is loosely bound. They leave out the layer's own vibrations and the entropy of its arrangements.", "°C": [200, 300, 400], "forward": {"rev-vdW-DF2_zero_point_change_to_the_top_eV": -0.1, "rev-vdW-DF2_prefactor_over_the_top_at_300_°C_per_s": "5.7e+12", "log10_rate_constant_per_s": {"rev-vdW-DF2": [-7.3, -3.7, -1.2], "r²SCAN+rVV10": [-6.8, -3.3, -0.9], "optB88-vdW": [-7.3, -3.7, -1.2], "RPBE": [-11.6, -7.3, -4.2], "range": [4.8, 4.0, 3.3], "range_without_RPBE": [0.5, 0.4, 0.3]}}, "backward": {"rev-vdW-DF2_zero_point_change_to_the_top_eV": -0.03, "rev-vdW-DF2_prefactor_over_the_top_at_300_°C_per_s": "2.6e+13", "log10_rate_constant_per_s": {"rev-vdW-DF2": [4.4, 6.1, 7.2], "r²SCAN+rVV10": [3.2, 5.0, 6.3], "optB88-vdW": [4.7, 6.3, 7.4], "RPBE": [5.3, 6.8, 7.8], "range": [2.1, 1.8, 1.5], "range_without_RPBE": [1.5, 1.3, 1.1]}}, "from_the_gas": {"about": "Of an ideal gas that is trapped at every collision, and then either leaves or takes this step, on 15 sites a nm². It assumes a free way to where the path begins, which may be a ready hole in the layer, so the real chance may be orders of magnitude lower.", "collisions_per_site_and_s_at_10_Pa": [12000.0, 11000.0, 10000.0], "log10_chance_per_collision_if_the_way_in_is_free": {"rev-vdW-DF2": [-9.8, -8.8, -8.0], "r²SCAN+rVV10": [-7.0, -6.4, -6.0], "optB88-vdW": [-9.1, -8.2, -7.5], "RPBE": [-23.4, -20.0, -17.6], "range": [16.4, 13.6, 11.6], "range_without_RPBE": [2.8, 2.4, 2.0]}}}, "in_rev-vdW-DF2": {"apart": {"HCOOH*": "O to 1 Rh", "HCO*": "C to 1 Rh; O to 1 Rh", "OH*": "O to 2 Rh"}, "along_the_path": {"before": {"eV_against_the_top_on_the_structures_mesh": -1.93, "parting_C2–O4_Å": 1.28, "bonded": "O to 1 Rh"}, "top": {"eV_against_the_top_on_the_structures_mesh": 0.0, "parting_C2–O4_Å": 2.23, "bonded": "C to 1 Rh; O to 1 Rh"}, "after": {"eV_against_the_top_on_the_structures_mesh": -0.06, "parting_C2–O4_Å": 2.73, "bonded": "C to 1 Rh; O to 1 Rh"}}, "at_the_top": {"bonds_to_the_slab_Å": {"C2–Rh(s)": [2.06], "O4–Rh(s)": [1.95]}, "own_bonds_Å": {"O1–C2": 1.19, "C2–H3": 1.1, "O4–H5": 1.0}, "bader_charge_e": -0.06, "bader_charges_e": {"O1": -0.96, "C2": 0.96, "H3": 0.23, "O4": -0.89, "H5": 0.6}, "work_function_eV": {"the_layer_alone": 7.8, "with_it": 7.28}, "wavenumbers_cm-1": "195i 131 136 141 214 298 451 509 674 751 1016 1033 1713 3002 3269", "to_the_nearest_spectators_Å": ["H5–F(l) 1.74", "H3–F(l) 2.33", "C2–F(l) 2.57"], "structure_Å": "O1 0.00 0.00 2.56; C2 -0.39 1.03 2.10; H3 -0.94 1.88 2.53; O4 1.26 2.52 1.94; H5 1.96 1.86 2.21; Rh(s) -0.14 0.41 0.15; Rh(s) 1.27 2.67 -0.01; F(l) 2.66 0.30 1.90; F(l) -0.99 4.01 1.60; F(l) -2.89 0.48 1.91"}}, "doubts": ["Some of these results are doubtful; see the notes after them."], "notes_on_the_results": {"doubts": ["In rev-vdW-DF2 1 of 3 starts of HCO* on the clean face didn't stay as they were. The lowest of those became CO* + H*, 1.05 eV below the given state, which may be short-lived."]}, "run_times": ["a search for a fragment's layers with the learned potential PET-MAD (88 atoms): 1,709 s on 16 vCPUs (AMD EPYC).", "anneals by molecular dynamics, and relaxations with a learned potential, and not DFT (74 atoms): 104 s on one shared H100.", "relaxations with a learned potential, and not DFT (74 atoms): 1 s on one shared H100.", "rev-vdW-DF2 relaxation of a slab in our DFT code, 5 runs (74 atoms): 43 to 80 s each on 16 vCPUs (AMD EPYC).", "rev-vdW-DF2 single point on a slab in our DFT code, with a search for lower electronic states, 4 runs (74 to 79 atoms): 21 to 1,305 s each on 16 vCPUs (AMD EPYC, Intel Xeon).", "a search for a fragment's poses with the learned potential PET-MAD (69 atoms): 564 s on 16 vCPUs (AMD EPYC).", "a search for a step's saddles with the learned potential PET-MAD, 2 runs (69 to 79 atoms): 431 to 1,803 s each on 16 vCPUs (AMD EPYC, Intel Xeon).", "a search for a fragment's poses among spectators with the learned potential PET-MAD (79 atoms): 481 s on 16 vCPUs (AMD EPYC).", "rev-vdW-DF2 search for a saddle and its ends in our DFT code, with the learned potential PET-MAD choosing the steps (79 atoms): 2,770 s on 16 vCPUs (AMD EPYC).", "r²SCAN+rVV10 single point on a slab in our DFT code, with a search for lower electronic states, 2 runs (74 to 79 atoms): 260 to 402 s each on 16 vCPUs (Intel Xeon).", "optB88-vdW single point on a slab in our DFT code, with a search for lower electronic states, 2 runs (74 to 79 atoms): 104 to 157 s each on 16 vCPUs (Intel Xeon).", "RPBE single point on a slab in our DFT code, with a search for lower electronic states, 2 runs (74 to 79 atoms): 53 to 83 s each on 16 vCPUs (AMD EPYC, Intel Xeon).", "rev-vdW-DF2 force constants of an adsorbate by finite differences in our DFT code (79 atoms): 666 s on 16 vCPUs (Intel Xeon)."]}